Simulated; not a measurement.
{"formula": "HfGa4Al", "space_group": "P2_1/m", "property": "plasma frequency and Fermi velocity", "method": {"name": "r²SCAN", "program": "The DFT code and BoltzTraP2 26.3.1", "known_error": "In our tests on 28 metals, its plasma frequencies missed the measured ones by 13% in the median and were mostly too high, most of all in the magnets Fe and FeSn, at 1.7 and 2.6 times the measured."}, "notes": ["BoltzTraP2 interpolated the bands from 2034 irreducible k-points. The sums over the Fermi surface are at 300 K, without spin–orbit coupling. The plasma frequency is Drude's, unscreened. All electrons are taken to have one mean free path λ, which isn't calculated. Correlations that make electrons heavier are left out."], "structure": {"cell": {"a": 5.163, "b": 5.562, "c": 7.354, "beta": 100.34}, "sites": [["Hf", "2e", 0.0853, 0.25, 0.3346], ["Ga", "2a", 0, 0, 0], ["Ga", "2e", 0.5087, 0.25, 0.0419], ["Ga", "4f", 0.3906, 0.0065, 0.6484], ["Al", "2e", 0.8685, 0.25, 0.6795]], "relaxed_in": "r²SCAN", "starting_structure": "a calculated one from the Alexandria database"}, "values": {"plasma_frequency_eV": 4.44, "rms_fermi_velocity_1e5_m_per_s": 6.72, "resistivity_times_mean_free_path_1e-16_ohm_m2": 17.9, "lowest_plasma_frequency_eV": 3.73, "highest_plasma_frequency_eV": 5.23, "resistivity_times_mean_free_path_along_best_axis_1e-16_ohm_m2": 14.1, "resistivity_times_mean_free_path_along_worst_axis_1e-16_ohm_m2": 22.7}, "ground_state": {"method": "r²SCAN", "program": "dft", "energy_above_hull_meV_per_atom": 121, "magnetic_order": "none"}, "notes_on_the_results": {"notes": ["The plasma frequency is 5.23 eV along b, 4.21 at 6° from [101] and 3.73 at 22° from a, with a root mean square of 4.44. On their own k-mesh, these sums have 0.29 states per eV and atom at the Fermi level.", "The resistivity times λ is 14.1 × 10⁻¹⁶ Ω m² along b, 19.0 at 20° from the normal to the ab plane and 22.7 at 20° from a, with a harmonic mean of 17.9."]}, "run_times": {"this_property": ["r²SCAN single point with band energies, 7 runs (12 atoms, 216 k-points): from 18 s (bands at 108 k-points) to 59 s (bands at 2,034 k-points) on 16 vCPUs, summing to 3.2 min.", "BoltzTraP2, band interpolation and Boltzmann transport, 4 runs (12 atoms, 7 bands): from 5 s (108 irreducible k-points) to 21 s (2,034 irreducible k-points) on 4 vCPUs (AMD EPYC), summing to 41 s.", "Together these used 54 vCPU-minutes."]}}